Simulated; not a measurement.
{"formula": "C8H10Cl2O2Ru", "space_group": "P-1", "property": "electric field gradients and quadrupole couplings", "method": {"name": "r²SCAN+rVV10", "program": "dft", "known_error": "In our tests on 74 crystals, 83 quadrupole couplings of various elements lay typically 10% from the measured ones, and within 25% four times in five, though small ones can be far off."}, "notes": ["The gradients are for atoms at rest. Vzz is the tensor's principal value of largest size. A coupling is the size of eQVzz/h, for the isotope's tabulated quadrupole moment Q (Stone, IAEA, INDC(NDS)-0833, 2021). A site's number counts its element's sites in the structure's order.", "Our tests had no ²H. Where water or a CH₃, NH₃ or NH₄ group turns, a measured coupling is an average, and can be far smaller.", "The remaining notes are on the crystal's structure and ground state.", "In a crystal of molecules, the gap in r²SCAN+rVV10 was typically 35 to 45% narrower than by G₀W₀ in our tests."], "caution": "Some of these results are doubtful; see the notes after them.", "structure": {"cell": {"a": 5.94, "b": 9.633, "c": 9.606, "alpha": 115.67, "beta": 108.65, "gamma": 93.11}, "sites": [["Ru", "2i", 0.1107, 0.2176, 0.1062], ["H", "2i", 0.0072, 0.4931, 0.3592], ["H", "2i", 0.1626, 0.8226, 0.3216], ["H", "2i", 0.1217, 0.5372, 0.1495], ["H", "2i", 0.1845, 0.0928, 0.4307], ["H", "2i", 0.2159, 0.3411, 0.7729], ["H", "2i", 0.2236, 0.1401, 0.7156], ["H", "2i", 0.3859, 0.774, 0.848], ["H", "2i", 0.4395, 0.41, 0.053], ["H", "2i", 0.4543, 0.2334, 0.5976], ["H", "2i", 0.5095, 0.1815, 0.3606], ["C", "2i", 0.1481, 0.442, 0.3197], ["C", "2i", 0.1513, 0.2197, 0.6678], ["C", "2i", 0.217, 0.469, 0.2039], ["C", "2i", 0.2634, 0.3457, 0.3853], ["C", "2i", 0.2554, 0.2088, 0.5413], ["C", "2i", 0.3959, 0.3981, 0.149], ["C", "2i", 0.4345, 0.2664, 0.3246], ["C", "2i", 0.4987, 0.2947, 0.2078], ["O", "2i", 0.1073, 0.8217, 0.4066], ["O", "2i", 0.1832, 0.327, 0.4919], ["Cl", "2i", 0.1468, 0.9814, 0.8835], ["Cl", "2i", 0.2517, 0.7868, 0.1044]], "relaxed_in": "r²SCAN+rVV10", "starting_structure": "a measured one from the Crystallography Open Database"}, "values": {"sites": {"Ru": {"Vzz_1e21_V_per_m2": 8.24, "asymmetry": 0.56, "isotope": "101Ru", "quadrupole_coupling_size_MHz": 91.6, "highest_NQR_line_MHz": 26.1}, "H1": {"Vzz_1e21_V_per_m2": 2.79, "asymmetry": 0.08, "isotope": "2H", "quadrupole_coupling_size_MHz": 0.193, "highest_NQR_line_MHz": 0.148}, "H2": {"Vzz_1e21_V_per_m2": 3.7, "asymmetry": 0.15, "isotope": "2H", "quadrupole_coupling_size_MHz": 0.255, "highest_NQR_line_MHz": 0.201}, "H3": {"Vzz_1e21_V_per_m2": 2.8, "asymmetry": 0.05, "isotope": "2H", "quadrupole_coupling_size_MHz": 0.193, "highest_NQR_line_MHz": 0.147}, "H4": {"Vzz_1e21_V_per_m2": 2.65, "asymmetry": 0.07, "isotope": "2H", "quadrupole_coupling_size_MHz": 0.183, "highest_NQR_line_MHz": 0.14}, "H5": {"Vzz_1e21_V_per_m2": 2.62, "asymmetry": 0.07, "isotope": "2H", "quadrupole_coupling_size_MHz": 0.181, "highest_NQR_line_MHz": 0.139}, "H6": {"Vzz_1e21_V_per_m2": 2.59, "asymmetry": 0.07, "isotope": "2H", "quadrupole_coupling_size_MHz": 0.179, "highest_NQR_line_MHz": 0.137}, "H7": {"Vzz_1e21_V_per_m2": 2.75, "asymmetry": 0.04, "isotope": "2H", "quadrupole_coupling_size_MHz": 0.19, "highest_NQR_line_MHz": 0.144}, "H8": {"Vzz_1e21_V_per_m2": 2.89, "asymmetry": 0.05, "isotope": "2H", "quadrupole_coupling_size_MHz": 0.2, "highest_NQR_line_MHz": 0.152}, "H9": {"Vzz_1e21_V_per_m2": 2.66, "asymmetry": 0.08, "isotope": "2H", "quadrupole_coupling_size_MHz": 0.184, "highest_NQR_line_MHz": 0.142}, "H10": {"Vzz_1e21_V_per_m2": 2.81, "asymmetry": 0.09, "isotope": "2H", "quadrupole_coupling_size_MHz": 0.194, "highest_NQR_line_MHz": 0.15}, "C1": {"Vzz_1e21_V_per_m2": 2.14, "asymmetry": 0.4}, "C2": {"Vzz_1e21_V_per_m2": 3.41, "asymmetry": 0.33}, "C3": {"Vzz_1e21_V_per_m2": 3.53, "asymmetry": 0.24}, "C4": {"Vzz_1e21_V_per_m2": -3.43, "asymmetry": 0.58}, "C5": {"Vzz_1e21_V_per_m2": 5.17, "asymmetry": 0.09}, "C6": {"Vzz_1e21_V_per_m2": 2.59, "asymmetry": 0.15}, "C7": {"Vzz_1e21_V_per_m2": 2.19, "asymmetry": 0.5}, "C8": {"Vzz_1e21_V_per_m2": 3.66, "asymmetry": 0.39}, "O1": {"Vzz_1e21_V_per_m2": -17.3, "asymmetry": 0.87, "isotope": "17O", "quadrupole_coupling_size_MHz": 10.7, "highest_NQR_line_MHz": 2.89}, "O2": {"Vzz_1e21_V_per_m2": 16.6, "asymmetry": 0.61, "isotope": "17O", "quadrupole_coupling_size_MHz": 10.3, "highest_NQR_line_MHz": 2.9}, "Cl1": {"Vzz_1e21_V_per_m2": -15.6, "asymmetry": 0.48, "Vzz_axis": "at 90° to its shortest bond (to Ru)", "isotope": "35Cl", "quadrupole_coupling_size_MHz": 30.9, "highest_NQR_line_MHz": 16.0}, "Cl2": {"Vzz_1e21_V_per_m2": 14.9, "asymmetry": 0.28, "Vzz_axis": "towards a neighbouring Ru", "isotope": "35Cl", "quadrupole_coupling_size_MHz": 29.4, "highest_NQR_line_MHz": 14.9}}}, "ground_state": {"method": "r²SCAN+rVV10", "program": "dft", "energy_above_hull_meV_per_atom": 176, "magnetic_order": "none"}, "notes_on_the_results": {"notes": ["By Löwdin's projections, Cl1's p orbital along the axis of Vzz holds 1.96 electrons, and the two across it 1.72 each on average; Cl2's p orbital along the axis of Vzz holds 1.68 electrons, and the two across it 1.93 each on average. These counts move charge from anions to cations, so they compare only between sites with like neighbours, and to about 0.03 electron. In our tests such counts followed large changes of a gradient, but not always those of about 10%.", "Where the asymmetry is near 1, Vzz's sign and axis say little."]}, "run_times": {"this_property": ["r²SCAN+rVV10 single point with electric field gradients (46 atoms, 96 k-points): 26 s on 16 vCPUs (AMD EPYC).", "r²SCAN+rVV10 single point (46 atoms, 96 k-points): 36 s on 16 vCPUs (AMD EPYC).", "Together these used 17 vCPU-minutes."]}}